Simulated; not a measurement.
{"formula": "NiHfCl6", "space_group": "P-31c", "property": "band gap", "method": {"name": "HSE06, without phonons or spin–orbit coupling, but for the values that name the coupling", "program": "dft", "known_error": "In our tests on 44 magnetic insulators of 3d metals, HSE06 missed the measured gap, mostly an edge of absorption, by 0.7 eV on average, and was usually too wide."}, "notes": ["HSE06's band edges were sought on its k-mesh, at points where the ground state's bands lie at or near their edges, and where its own levels pointed to a narrower gap. So a place that symmetry doesn't fix is usually taken from those bands, and is only rough.", "Excitations within a partly filled d shell can absorb light far below this gap.", "That is with the moments along c, and is only an estimate, since a magnet's band edges may be other states in the two methods.", "Coordinates of k are in the reciprocal axes of the conventional cell.", "The remaining notes are on the crystal's structure and ground state.", "r²SCAN+U+rVV10 can choose the wrong magnetic order, or give one to a crystal that really has none."], "values": {"band_gap_eV": 4.56, "gap_type": "direct", "valence_top_at": "near k = (0.34, 0.32, 0.12)", "conduction_bottom_at": "near k = (0.34, 0.32, 0.12)", "least_direct_gap_eV": 4.56, "band_gap_with_spin_orbit_eV": 4.55, "sizes_of_the_largest_moments_within_atomic_spheres_μB": {"Ni": 1.69}}, "structure": {"cell": {"a": 6.155, "c": 11.708}, "sites": [["Ni", "2a", 0, 0, 0.25], ["Hf", "2c", "1/3", "2/3", 0.25], ["Cl", "12i", 0.0165, 0.3287, 0.131]], "relaxed_in": "r²SCAN+U+rVV10 (U = 2.4 eV on Ni)", "starting_structure": "a calculated one, made by putting other elements into a structure from the Materials Project or the Crystallography Open Database and relaxing it with the learned potential PET-OMat"}, "ground_state": {"method": "r²SCAN+U+rVV10", "program": "dft", "energy_above_hull_meV_per_atom": 0, "band_gap_eV": 3.51, "band_gap_with_spin_orbit_eV": 3.5, "magnetic_order": "antiferromagnetic"}, "notes_on_the_results": {"notes": ["The valence bands are as high at H, to within 0.01 eV.", "The gap with spin–orbit coupling is HSE06's, less the 0.01 eV that the coupling takes from the gap in r²SCAN+U+rVV10 on this structure."]}, "run_times": {"this_property": ["HSE06 single point with band energies (16 atoms, 18 k-points, bands at 6 k-points, spin-polarised): 2.1 min on 16 vCPUs (Intel Xeon)."]}}